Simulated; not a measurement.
{"formula": "Zr4FeAl", "space_group": "P4/mcc", "property": "magnetic moments under pressure", "method": {"name": "r²SCAN, from cells of slightly less and more volume with the shape and atoms relaxed, at 0 K", "program": "dft", "known_error": "In our tests of r²SCAN on three strongly magnetic metals, the net moment's fall with pressure was within 12% of the measured one in two of them, but three times too small in YFe₂, and in 29 crystals whose d ln m/d ln V was 1 or more, another meta-GGA found no magnetic order in half, and typically differed by a factor of two in the rest."}, "notes": ["The remaining notes are on the crystal's structure and ground state.", "r²SCAN puts the magnetic metals Cr, Fe and Co too low in energy beside many of their compounds, so one that has been made can seem unstable, most of all where that element is among its competing phases.", "r²SCAN can give a metal moments that are too large, or that the real one lacks, and can choose the wrong order."], "caution": "The crystal's structure or ground state is in some doubt; see the notes after the results.", "structure": {"cell": {"a": 6.716, "c": 5.357}, "sites": [["Zr", "8m", 0.1493, 0.3305, 0], ["Fe", "2a", 0, 0, 0.25], ["Al", "2c", 0.5, 0.5, 0.25]], "relaxed_in": "r²SCAN", "starting_structure": "a calculated one from the Alexandria database"}, "values": {"log_moment_slope_with_log_volume": 1.63, "hydrostatic_bulk_modulus_GPa": 105}, "ground_state": {"method": "r²SCAN", "program": "dft", "energy_above_hull_meV_per_atom": 81, "magnetic_order": "antiferromagnetic", "kind_of_order_is_decided_in_this_method": false}, "notes_on_the_results": {"notes": ["With 2% less and more volume (steps of 0.02 in ln V), and the shape and atoms relaxed, in the same magnetic order, the pressure changes by +2.17 and −2.02 GPa, which is a bulk modulus of 105 GPa. Each 1% of volume changes a by 0.33% and c by 0.34%.", "The integral of the spin density's size, which is 0.73 μB per atom, changes by −3.28% when squeezed and by +3.26% when stretched, so d ln m/d ln V is 1.63.", "The remaining notes are on the crystal's structure and ground state.", "The magnetic order is undecided, since the lowest states are too close to rank with confidence."]}, "run_times": {"this_property": ["r²SCAN relaxation in a fixed cell, 5 runs (24 atoms, 180 k-points, spin-polarised): from 19 s (2 steps) to 80 s (4 steps) on 16 vCPUs, summing to 3.9 min."]}}